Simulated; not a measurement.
{"material": "amorphous Zr₀.₇Sr₀.₃O₁.₂₄N₀.₃₁ on GaN", "family": "amorphous insulators on GaN and silicon carbide", "design": {"channel": "GaN", "host": "Zr", "guest": "Sr", "share": 0.3, "nitrogen": 0.2}, "what": "one periodic stack of amorphous Zr₀.₇Sr₀.₃O₁.₂₄N₀.₃₁ and GaN(0001), with two interfaces", "formula": "Ga120Sr12Zr28H18N134O56", "method": "Quenched from the melt with the learned potential PET-MAD, and partly relaxed in r²SCAN with the channel's inner planes held. The barriers use this stack's line-up, HSE06 edges for the channel, and dielectric-dependent PBE0 edges for the vibrating glass. The channel is two mirrored halves, whose backs are capped with hydrogen and face each other across a gap.", "check_against_measurements": {"summary": "Barriers for holes were compared with 18 photoemission values from three groups, mostly of simple oxides on GaN. A change of insulator within one group's values was 0.63 eV off, against 1.03 eV for predicting no change, but among the metal oxides alone it was hardly better than predicting no change. Barriers for electrons failed the same check (1.6 eV off, no better than no change), and oxynitrides, the interface's own dipole and the other properties are unchecked.", "properties": {"barrier for holes": {"bar": "missed, with an error in a change of 0.63 eV, where 0.5 was allowed and predicting no change gives 1.03", "least_change_taken_as_resolved": "0.65 eV"}}, "failed": {"barrier for electrons": "an error in a change of 1.63 eV, against a bar of 0.50 and 1.60 for predicting no change"}}, "caveats": ["The hybrid's gaps of these glasses can miss those of real films by about 2 eV either way. Silica's is 9.9 eV against a measured 8.9 (Afanas'ev and Stesmans, 2000), and MgO's barriers on GaN are 2.3 eV for holes and 0.1 for electrons, against a measured 1.2 and 2.8 (Supardan and colleagues, 2019)."], "caution": "Some of these results are doubtful; see the notes after them.", "against_photoemission": "This very pair wasn't compared. In the check's ZrO₂ on GaN, the insulator's conduction edge over the channel's valence edge is 0.32 eV below one group's measured value, and the barrier for holes is 0.75 eV above one group's measured value. Nitrogen moves the valence edge, and this design may miss by another amount.", "quench_ps": 13.8, "barriers_ev": {"electrons": 1.377, "holes": -0.084}, "r2scan_gap_at_one_k_point_ev": 1.316, "largest_force_left_ev_angstrom": 0.072, "structure_from_learned_potential": {"lattice_angstrom": [[9.567, 5.524, 0.0], [-9.567, 5.524, 0.0], [0.0, 0.0, 46.99]], "sites_fractional": [["Ga", 0.0013, 0.5124, 0.5981], ["Ga", 0.1827, 0.8408, 0.6027], ["Ga", 0.0027, 0.0004, 0.5901], ["Ga", 0.1672, 0.3387, 0.5981], ["Ga", 0.3422, 0.6707, 0.5967], ["Ga", 0.3336, 0.1702, 0.596], ["Ga", 0.4934, 0.4918, 0.5984], ["Ga", 0.6777, 0.8477, 0.5948], ["Ga", 0.5106, 0.0048, 0.5995], ["Ga", 0.6659, 0.3307, 0.599], ["Ga", 0.8239, 0.6622, 0.5998], ["Ga", 0.8405, 0.1761, 0.5966], ["N", 0.1746, 0.6743, 0.5846], ["N", 0.3412, 0.0055, 0.5847], ["N", 0.167, 0.1709, 0.5833], ["N", 0.3334, 0.5, 0.5834], ["N", 0.5071, 0.8408, 0.5831], ["N", 0.5009, 0.3338, 0.583], ["N", 0.6623, 0.6688, 0.5849], ["N", 0.8419, 0.0101, 0.5816], ["N", 0.6717, 0.1693, 0.5834], ["N", 0.8289, 0.5018, 0.5841], ["N", 0.0017, 0.8301, 0.5872], ["N", 0.0049, 0.3441, 0.5842], ["Ga", 0.1677, 0.6677, 0.5428], ["Ga", 0.3346, 0.9999, 0.5428], ["Ga", 0.1686, 0.1693, 0.5409], ["Ga", 0.3337, 0.5003, 0.542], ["Ga", 0.5002, 0.8348, 0.5417], ["Ga", 0.5011, 0.3339, 0.5418], ["Ga", 0.6656, 0.666, 0.5425], ["Ga", 0.833, 0.0016, 0.5402], ["Ga", 0.6664, 0.1669, 0.5422], ["Ga", 0.8322, 0.4994, 0.5425], ["Ga", 0.0006, 0.8299, 0.5424], ["Ga", 0.001, 0.3354, 0.5423], ["N", 0.0, 0.5, 0.5282], ["N", 0.1667, 0.8333, 0.5282], ["N", 0.0, 0.0, 0.5282], ["N", 0.1667, 0.3333, 0.5282], ["N", 0.3333, 0.6667, 0.5282], ["N", 0.3333, 0.1667, 0.5282], ["N", 0.5, 0.5, 0.5282], ["N", 0.6667, 0.8333, 0.5282], ["N", 0.5, 0.0, 0.5282], ["N", 0.6667, 0.3333, 0.5282], ["N", 0.8333, 0.6667, 0.5282], ["N", 0.8333, 0.1667, 0.5282], ["Ga", 0.0, 0.5, 0.4866], ["Ga", 0.1667, 0.8333, 0.4866], ["Ga", 0.0, 0.0, 0.4866], ["Ga", 0.1667, 0.3333, 0.4866], ["Ga", 0.3333, 0.6667, 0.4866], ["Ga", 0.3333, 0.1667, 0.4866], ["Ga", 0.5, 0.5, 0.4866], ["Ga", 0.6667, 0.8333, 0.4866], ["Ga", 0.5, 0.0, 0.4866], ["Ga", 0.6667, 0.3333, 0.4866], ["Ga", 0.8333, 0.6667, 0.4866], ["Ga", 0.8333, 0.1667, 0.4866], ["N", 0.1667, 0.6667, 0.4729], ["N", 0.3333, 1.0, 0.4729], ["N", 0.1667, 0.1667, 0.4729], ["N", 0.3333, 0.5, 0.4729], ["N", 0.5, 0.8333, 0.4729], ["N", 0.5, 0.3333, 0.4729], ["N", 0.6667, 0.6667, 0.4729], ["N", 0.8333, 1.0, 0.4729], ["N", 0.6667, 0.1667, 0.4729], ["N", 0.8333, 0.5, 0.4729], ["N", 0.0, 0.8333, 0.4729], ["N", 1.0, 0.3333, 0.4729], ["Ga", 0.1667, 0.6667, 0.4313], ["Ga", 0.3333, 1.0, 0.4313], ["Ga", 0.1667, 0.1667, 0.4313], ["Ga", 0.3333, 0.5, 0.4313], ["Ga", 0.5, 0.8333, 0.4313], ["Ga", 0.5, 0.3333, 0.4313], ["Ga", 0.6667, 0.6667, 0.4313], ["Ga", 0.8333, 1.0, 0.4313], ["Ga", 0.6667, 0.1667, 0.4313], ["Ga", 0.8333, 0.5, 0.4313], ["Ga", 0.0, 0.8333, 0.4313], ["Ga", 1.0, 0.3333, 0.4313], ["N", 0.0, 0.5, 0.4177], ["N", 0.1667, 0.8333, 0.4177], ["N", 0.0, 0.0, 0.4177], ["N", 0.1667, 0.3333, 0.4177], ["N", 0.3333, 0.6667, 0.4177], ["N", 0.3333, 0.1667, 0.4177], ["N", 0.5, 0.5, 0.4177], ["N", 0.6667, 0.8333, 0.4177], ["N", 0.5, 0.0, 0.4177], ["N", 0.6667, 0.3333, 0.4177], ["N", 0.8333, 0.6667, 0.4177], ["N", 0.8333, 0.1667, 0.4177], ["Ga", 0.0, 0.5, 0.376], ["Ga", 0.1667, 0.8333, 0.376], ["Ga", 0.0, 0.0, 0.376], ["Ga", 0.1667, 0.3333, 0.376], ["Ga", 0.3333, 0.6667, 0.376], ["Ga", 0.3333, 0.1667, 0.376], ["Ga", 0.5, 0.5, 0.376], ["Ga", 0.6667, 0.8333, 0.376], ["Ga", 0.5, 0.0, 0.376], ["Ga", 0.6667, 0.3333, 0.376], ["Ga", 0.8333, 0.6667, 0.376], ["Ga", 0.8333, 0.1667, 0.376], ["N", 0.1667, 0.6667, 0.3624], ["N", 0.3333, 1.0, 0.3624], ["N", 0.1667, 0.1667, 0.3624], ["N", 0.3333, 0.5, 0.3624], ["N", 0.5, 0.8333, 0.3624], ["N", 0.5, 0.3333, 0.3624], ["N", 0.6667, 0.6667, 0.3624], ["N", 0.8333, 1.0, 0.3624], ["N", 0.6667, 0.1667, 0.3624], ["N", 0.8333, 0.5, 0.3624], ["N", 0.0, 0.8333, 0.3624], ["N", 1.0, 0.3333, 0.3624], ["H", 0.3333, 1.0, 0.3407], ["H", 0.1667, 0.1667, 0.3407], ["H", 0.3333, 0.5, 0.3407], ["H", 0.5, 0.8333, 0.3407], ["H", 0.6667, 0.6667, 0.3407], ["H", 0.6667, 0.1667, 0.3407], ["H", 0.8333, 0.5, 0.3407], ["H", 0.0, 0.8333, 0.3407], ["H", 1.0, 0.3333, 0.3407], ["Ga", 0.0014, 0.4985, 0.9993], ["Ga", 0.1625, 0.8303, 0.9992], ["Ga", 0.9971, 0.997, 0.9983], ["Ga", 0.1635, 0.3301, 0.0003], ["Ga", 0.3293, 0.6638, 0.9991], ["Ga", 0.325, 0.1597, 0.9995], ["Ga", 0.4978, 0.5017, 0.001], ["Ga", 0.6636, 0.8334, 0.0001], ["Ga", 0.4958, 0.0005, 0.9997], ["Ga", 0.664, 0.332, 0.0099], ["Ga", 0.8299, 0.6687, 0.9995], ["Ga", 0.831, 0.166, 0.0011], ["N", 0.1637, 0.6656, 0.0135], ["N", 0.3277, 0.9961, 0.0138], ["N", 0.1619, 0.163, 0.0139], ["N", 0.3304, 0.4983, 0.014], ["N", 0.4958, 0.8333, 0.0128], ["N", 0.4943, 0.3303, 0.0132], ["N", 0.6646, 0.666, 0.0143], ["N", 0.8321, 0.9996, 0.0131], ["N", 0.6638, 0.1643, 0.0152], ["N", 0.8331, 0.5013, 0.0129], ["N", 0.9973, 0.8312, 0.0132], ["N", 0.9979, 0.3327, 0.0143], ["Ga", 0.1671, 0.6672, 0.0549], ["Ga", 0.3323, 0.9991, 0.055], ["Ga", 0.1654, 0.1658, 0.055], ["Ga", 0.3324, 0.5001, 0.0553], ["Ga", 0.4991, 0.8329, 0.0547], ["Ga", 0.4961, 0.3327, 0.0562], ["Ga", 0.6668, 0.667, 0.0554], ["Ga", 0.834, 0.9996, 0.0549], ["Ga", 0.6663, 0.1635, 0.0568], ["Ga", 0.8367, 0.5034, 0.056], ["Ga", 0.0006, 0.834, 0.0548], ["Ga", 0.0003, 0.3336, 0.0554], ["N", 0.0, 0.5, 0.0689], ["N", 0.1667, 0.8333, 0.0689], ["N", 0.0, 0.0, 0.0689], ["N", 0.1667, 0.3333, 0.0689], ["N", 0.3333, 0.6667, 0.0689], ["N", 0.3333, 0.1667, 0.0689], ["N", 0.5, 0.5, 0.0689], ["N", 0.6667, 0.8333, 0.0689], ["N", 0.5, 0.0, 0.0689], ["N", 0.6667, 0.3333, 0.0689], ["N", 0.8333, 0.6667, 0.0689], ["N", 0.8333, 0.1667, 0.0689], ["Ga", 0.0, 0.5, 0.1105], ["Ga", 0.1667, 0.8333, 0.1105], ["Ga", 0.0, 0.0, 0.1105], ["Ga", 0.1667, 0.3333, 0.1105], ["Ga", 0.3333, 0.6667, 0.1105], ["Ga", 0.3333, 0.1667, 0.1105], ["Ga", 0.5, 0.5, 0.1105], ["Ga", 0.6667, 0.8333, 0.1105], ["Ga", 0.5, 0.0, 0.1105], ["Ga", 0.6667, 0.3333, 0.1105], ["Ga", 0.8333, 0.6667, 0.1105], ["Ga", 0.8333, 0.1667, 0.1105], ["N", 0.1667, 0.6667, 0.1242], ["N", 0.3333, 1.0, 0.1242], ["N", 0.1667, 0.1667, 0.1242], ["N", 0.3333, 0.5, 0.1242], ["N", 0.5, 0.8333, 0.1242], ["N", 0.5, 0.3333, 0.1242], ["N", 0.6667, 0.6667, 0.1242], ["N", 0.8333, 1.0, 0.1242], ["N", 0.6667, 0.1667, 0.1242], ["N", 0.8333, 0.5, 0.1242], ["N", 0.0, 0.8333, 0.1242], ["N", 1.0, 0.3333, 0.1242], ["Ga", 0.1667, 0.6667, 0.1658], ["Ga", 0.3333, 1.0, 0.1658], ["Ga", 0.1667, 0.1667, 0.1658], ["Ga", 0.3333, 0.5, 0.1658], ["Ga", 0.5, 0.8333, 0.1658], ["Ga", 0.5, 0.3333, 0.1658], ["Ga", 0.6667, 0.6667, 0.1658], ["Ga", 0.8333, 1.0, 0.1658], ["Ga", 0.6667, 0.1667, 0.1658], ["Ga", 0.8333, 0.5, 0.1658], ["Ga", 0.0, 0.8333, 0.1658], ["Ga", 1.0, 0.3333, 0.1658], ["N", 0.0, 0.5, 0.1794], ["N", 0.1667, 0.8333, 0.1794], ["N", 0.0, 0.0, 0.1794], ["N", 0.1667, 0.3333, 0.1794], ["N", 0.3333, 0.6667, 0.1794], ["N", 0.3333, 0.1667, 0.1794], ["N", 0.5, 0.5, 0.1794], ["N", 0.6667, 0.8333, 0.1794], ["N", 0.5, 0.0, 0.1794], ["N", 0.6667, 0.3333, 0.1794], ["N", 0.8333, 0.6667, 0.1794], ["N", 0.8333, 0.1667, 0.1794], ["Ga", 0.0, 0.5, 0.2211], ["Ga", 0.1667, 0.8333, 0.2211], ["Ga", 0.0, 0.0, 0.2211], ["Ga", 0.1667, 0.3333, 0.2211], ["Ga", 0.3333, 0.6667, 0.2211], ["Ga", 0.3333, 0.1667, 0.2211], ["Ga", 0.5, 0.5, 0.2211], ["Ga", 0.6667, 0.8333, 0.2211], ["Ga", 0.5, 0.0, 0.2211], ["Ga", 0.6667, 0.3333, 0.2211], ["Ga", 0.8333, 0.6667, 0.2211], ["Ga", 0.8333, 0.1667, 0.2211], ["N", 0.1667, 0.6667, 0.2347], ["N", 0.3333, 1.0, 0.2347], ["N", 0.1667, 0.1667, 0.2347], ["N", 0.3333, 0.5, 0.2347], ["N", 0.5, 0.8333, 0.2347], ["N", 0.5, 0.3333, 0.2347], ["N", 0.6667, 0.6667, 0.2347], ["N", 0.8333, 1.0, 0.2347], ["N", 0.6667, 0.1667, 0.2347], ["N", 0.8333, 0.5, 0.2347], ["N", 0.0, 0.8333, 0.2347], ["N", 1.0, 0.3333, 0.2347], ["H", 0.3333, 1.0, 0.2564], ["H", 0.1667, 0.1667, 0.2564], ["H", 0.3333, 0.5, 0.2564], ["H", 0.5, 0.8333, 0.2564], ["H", 0.6667, 0.6667, 0.2564], ["H", 0.6667, 0.1667, 0.2564], ["H", 0.8333, 0.5, 0.2564], ["H", 0.0, 0.8333, 0.2564], ["H", 1.0, 0.3333, 0.2564], ["Sr", 0.189, 0.6974, 0.7388], ["O", 0.7852, 0.4928, 0.6973], ["O", 0.168, 0.1536, 0.8109], ["O", 0.173, 0.3364, 0.6379], ["O", 0.8765, 0.3462, 0.9064], ["Sr", 0.4712, 0.3564, 0.7358], ["Zr", 0.756, 0.2295, 0.8404], ["N", 0.3239, 0.8367, 0.9112], ["O", 0.9143, 0.1834, 0.8497], ["O", 0.53, 0.5282, 0.8624], ["O", 0.5845, 0.0618, 0.8316], ["O", 0.5978, 0.6108, 0.6864], ["Zr", 0.478, 0.3265, 0.8861], ["O", 0.3047, 0.1436, 0.9607], ["O", 0.3771, 0.0002, 0.6923], ["Zr", 0.1615, 0.16, 0.9337], ["Zr", 0.4351, 0.6415, 0.7093], ["O", 0.1797, 0.5342, 0.7981], ["O", 0.8195, 0.6215, 0.8525], ["O", 0.7872, 0.2767, 0.7998], ["O", 0.3731, 0.1962, 0.8556], ["O", 0.5597, 0.8257, 0.6816], ["Zr", 0.6573, 0.6845, 0.9368], ["Zr", 0.0448, 0.348, 0.8743], ["N", 0.8132, 0.7883, 0.9062], ["Zr", 0.3101, 0.3243, 0.6637], ["O", 0.7766, 0.6484, 0.6396], ["O", 0.2926, 0.8751, 0.7842], ["O", 0.7153, 0.6478, 0.7962], ["O", 0.3105, 0.1703, 0.636], ["O", 0.3126, 0.4232, 0.7033], ["Sr", 0.3922, 0.9721, 0.8634], ["Zr", 0.186, 0.0039, 0.7884], ["Zr", 0.3583, 0.8115, 0.6628], ["O", 0.2986, 0.7139, 0.8484], ["Zr", 0.3446, 0.9994, 0.9339], ["O", 0.1597, 0.8206, 0.9589], ["Zr", 0.9121, 0.7407, 0.8124], ["O", 0.4034, 0.6894, 0.7489], ["O", 0.627, 0.2588, 0.7464], ["Sr", 0.1143, 0.063, 0.86], ["N", 0.5368, 0.0077, 0.6413], ["Sr", 0.0678, 0.263, 0.7262], ["N", 0.1565, 0.3176, 0.9603], ["O", 0.599, 0.6177, 0.7407], ["Sr", 0.8794, 0.0328, 0.8016], ["O", 0.4986, 0.047, 0.9625], ["O", 0.6722, 0.3328, 0.8607], ["Sr", 0.5576, 0.0353, 0.778], ["Sr", 0.8443, 0.6876, 0.7405], ["Sr", 0.5822, 0.4232, 0.8198], ["N", 0.6302, 0.3031, 0.6386], ["Zr", 0.9719, 0.4245, 0.7821], ["O", 0.2767, 0.1037, 0.7495], ["Zr", 0.332, 0.4808, 0.9365], ["O", 0.6623, 0.8225, 0.9618], ["N", 0.9897, 0.8908, 0.7799], ["O", 0.8237, 0.68, 0.9602], ["O", 0.2251, 0.4159, 0.8511], ["Sr", 0.9987, 0.7122, 0.665], ["O", 0.3995, 0.6884, 0.6351], ["Zr", 0.7137, 0.0366, 0.662], ["Zr", 0.7294, 0.7407, 0.866], ["Zr", 0.9793, 0.817, 0.9308], ["O", 0.8209, 0.1905, 0.9627], ["Zr", 0.5847, 0.6924, 0.65], ["O", 0.1778, 0.4984, 0.9092], ["Zr", 0.1796, 0.6712, 0.9305], ["N", 0.2268, 0.8614, 0.6419], ["O", 0.3046, 0.6371, 0.9604], ["O", 0.152, 0.9888, 0.9116], ["Zr", 0.7796, 0.3249, 0.7184], ["O", 0.1634, 0.1421, 0.6924], ["N", 0.4806, 0.4761, 0.6393], ["O", 0.9896, 0.537, 0.6361], ["O", 0.471, 0.2886, 0.6845], ["N", 0.2712, 0.6623, 0.6941], ["O", 0.7269, 0.883, 0.6345], ["O", 0.9982, 0.6575, 0.9108], ["Zr", 0.4498, 0.1287, 0.6549], ["O", 0.4827, 0.638, 0.9109], ["Zr", 0.2206, 0.3659, 0.8062], ["O", 0.0269, 0.2045, 0.9077], ["Zr", 0.546, 0.6706, 0.7761], ["O", 0.0704, 0.8245, 0.715], ["N", 0.988, 0.6148, 0.7967], ["Zr", 0.1916, 0.7175, 0.813], ["O", 0.8556, 0.1735, 0.6355], ["O", 0.0045, 0.4918, 0.9601], ["N", 0.9666, 0.437, 0.7399], ["O", 0.5761, 0.7871, 0.8602], ["Sr", 0.0113, 0.3801, 0.6624], ["Zr", 0.6494, 0.4598, 0.6628], ["O", 0.0456, 0.2757, 0.7789], ["Zr", 0.4011, 0.6223, 0.8692], ["N", 0.4103, 0.4593, 0.7914], ["Zr", 0.9828, 0.3164, 0.9395], ["O", 0.8789, 0.881, 0.8405], ["O", 0.955, 0.4457, 0.8556], ["N", 0.3256, 0.3232, 0.912], ["O", 0.4754, 0.1557, 0.9076], ["N", 0.8092, 0.1793, 0.6965], ["O", 0.0053, 0.9834, 0.9591], ["Sr", 0.6683, 0.2728, 0.9389], ["O", 0.1407, 0.8737, 0.8287], ["Zr", 0.8421, 0.5034, 0.8837], ["Zr", 0.2219, 0.0192, 0.7102], ["O", 0.6754, 0.4623, 0.9093], ["O", 0.6457, 0.8776, 0.7842], ["O", 0.5017, 0.5135, 0.9616]]}, "structure_after_r2scan": {"lattice_angstrom": [[9.567, 5.524, 0.0], [-9.567, 5.524, 0.0], [0.0, 0.0, 46.99]], "sites_fractional": [["Ga", 0.0009, 0.5095, 0.5979], ["Ga", 0.183, 0.8381, 0.6025], ["Ga", 0.0017, 0.9991, 0.5907], ["Ga", 0.1664, 0.3365, 0.5981], ["Ga", 0.342, 0.669, 0.5964], ["Ga", 0.333, 0.1682, 0.5957], ["Ga", 0.4916, 0.4886, 0.5982], ["Ga", 0.6764, 0.8453, 0.5947], ["Ga", 0.5105, 0.0027, 0.5994], ["Ga", 0.6642, 0.3282, 0.5987], ["Ga", 0.8228, 0.6598, 0.5996], ["Ga", 0.8396, 0.1737, 0.5966], ["N", 0.1744, 0.6718, 0.5842], ["N", 0.3412, 0.0041, 0.5845], ["N", 0.1662, 0.1689, 0.5831], ["N", 0.3322, 0.498, 0.5832], ["N", 0.5067, 0.839, 0.5827], ["N", 0.4998, 0.3316, 0.5825], ["N", 0.6617, 0.6669, 0.5846], ["N", 0.8411, 0.008, 0.5815], ["N", 0.6715, 0.1675, 0.5832], ["N", 0.8284, 0.4999, 0.5839], ["N", 0.0011, 0.8288, 0.5869], ["N", 0.0042, 0.3416, 0.5839], ["Ga", 0.1678, 0.6675, 0.5428], ["Ga", 0.3349, 0.9998, 0.5429], ["Ga", 0.1683, 0.169, 0.5411], ["Ga", 0.3335, 0.4999, 0.5421], ["Ga", 0.5003, 0.8348, 0.5417], ["Ga", 0.5009, 0.3337, 0.5418], ["Ga", 0.6654, 0.6656, 0.5426], ["Ga", 0.8331, 0.0015, 0.5404], ["Ga", 0.6664, 0.1667, 0.5423], ["Ga", 0.832, 0.4992, 0.5426], ["Ga", 0.0004, 0.8298, 0.5427], ["Ga", 0.0009, 0.3352, 0.5424], ["N", 0.0, 0.5, 0.5282], ["N", 0.1667, 0.8333, 0.5282], ["N", 0.0, 0.0, 0.5282], ["N", 0.1667, 0.3333, 0.5282], ["N", 0.3333, 0.6667, 0.5282], ["N", 0.3333, 0.1667, 0.5282], ["N", 0.5, 0.5, 0.5282], ["N", 0.6667, 0.8333, 0.5282], ["N", 0.5, 0.0, 0.5282], ["N", 0.6667, 0.3333, 0.5282], ["N", 0.8333, 0.6667, 0.5282], ["N", 0.8333, 0.1667, 0.5282], ["Ga", 0.0, 0.5, 0.4866], ["Ga", 0.1667, 0.8333, 0.4866], ["Ga", 0.0, 0.0, 0.4866], ["Ga", 0.1667, 0.3333, 0.4866], ["Ga", 0.3333, 0.6667, 0.4866], ["Ga", 0.3333, 0.1667, 0.4866], ["Ga", 0.5, 0.5, 0.4866], ["Ga", 0.6667, 0.8333, 0.4866], ["Ga", 0.5, 0.0, 0.4866], ["Ga", 0.6667, 0.3333, 0.4866], ["Ga", 0.8333, 0.6667, 0.4866], ["Ga", 0.8333, 0.1667, 0.4866], ["N", 0.1667, 0.6667, 0.4729], ["N", 0.3333, 1.0, 0.4729], ["N", 0.1667, 0.1667, 0.4729], ["N", 0.3333, 0.5, 0.4729], ["N", 0.5, 0.8333, 0.4729], ["N", 0.5, 0.3333, 0.4729], ["N", 0.6667, 0.6667, 0.4729], ["N", 0.8333, 1.0, 0.4729], ["N", 0.6667, 0.1667, 0.4729], ["N", 0.8333, 0.5, 0.4729], ["N", 0.0, 0.8333, 0.4729], ["N", 1.0, 0.3333, 0.4729], ["Ga", 0.1667, 0.6667, 0.4313], ["Ga", 0.3333, 1.0, 0.4313], ["Ga", 0.1667, 0.1667, 0.4313], ["Ga", 0.3333, 0.5, 0.4313], ["Ga", 0.5, 0.8333, 0.4313], ["Ga", 0.5, 0.3333, 0.4313], ["Ga", 0.6667, 0.6667, 0.4313], ["Ga", 0.8333, 1.0, 0.4313], ["Ga", 0.6667, 0.1667, 0.4313], ["Ga", 0.8333, 0.5, 0.4313], ["Ga", 0.0, 0.8333, 0.4313], ["Ga", 1.0, 0.3333, 0.4313], ["N", 0.0, 0.5, 0.4177], ["N", 0.1667, 0.8333, 0.4177], ["N", 0.0, 0.0, 0.4177], ["N", 0.1667, 0.3333, 0.4177], ["N", 0.3333, 0.6667, 0.4177], ["N", 0.3333, 0.1667, 0.4177], ["N", 0.5, 0.5, 0.4177], ["N", 0.6667, 0.8333, 0.4177], ["N", 0.5, 0.0, 0.4177], ["N", 0.6667, 0.3333, 0.4177], ["N", 0.8333, 0.6667, 0.4177], ["N", 0.8333, 0.1667, 0.4177], ["Ga", 0.0, 0.5, 0.376], ["Ga", 0.1667, 0.8333, 0.376], ["Ga", 0.0, 0.0, 0.376], ["Ga", 0.1667, 0.3333, 0.376], ["Ga", 0.3333, 0.6667, 0.376], ["Ga", 0.3333, 0.1667, 0.376], ["Ga", 0.5, 0.5, 0.376], ["Ga", 0.6667, 0.8333, 0.376], ["Ga", 0.5, 0.0, 0.376], ["Ga", 0.6667, 0.3333, 0.376], ["Ga", 0.8333, 0.6667, 0.376], ["Ga", 0.8333, 0.1667, 0.376], ["N", 0.1667, 0.6667, 0.3624], ["N", 0.3333, 1.0, 0.3624], ["N", 0.1667, 0.1667, 0.3624], ["N", 0.3333, 0.5, 0.3624], ["N", 0.5, 0.8333, 0.3624], ["N", 0.5, 0.3333, 0.3624], ["N", 0.6667, 0.6667, 0.3624], ["N", 0.8333, 1.0, 0.3624], ["N", 0.6667, 0.1667, 0.3624], ["N", 0.8333, 0.5, 0.3624], ["N", 0.0, 0.8333, 0.3624], ["N", 1.0, 0.3333, 0.3624], ["H", 0.3333, 1.0, 0.3407], ["H", 0.1667, 0.1667, 0.3407], ["H", 0.3333, 0.5, 0.3407], ["H", 0.5, 0.8333, 0.3407], ["H", 0.6667, 0.6667, 0.3407], ["H", 0.6667, 0.1667, 0.3407], ["H", 0.8333, 0.5, 0.3407], ["H", 0.0, 0.8333, 0.3407], ["H", 1.0, 0.3333, 0.3407], ["Ga", 0.0023, 0.4976, 0.9986], ["Ga", 0.1636, 0.8292, 0.9987], ["Ga", 0.9982, 0.9962, 0.9977], ["Ga", 0.1648, 0.3292, 0.9994], ["Ga", 0.3299, 0.6627, 0.9986], ["Ga", 0.3259, 0.1588, 0.999], ["Ga", 0.4994, 0.502, 0.0006], ["Ga", 0.6647, 0.8344, 0.9998], ["Ga", 0.4967, 0.9994, 0.9993], ["Ga", 0.6649, 0.332, 0.0097], ["Ga", 0.8309, 0.6687, 0.9991], ["Ga", 0.8318, 0.165, 0.0007], ["N", 0.1646, 0.6646, 0.0131], ["N", 0.3288, 0.9956, 0.0136], ["N", 0.1631, 0.1622, 0.0136], ["N", 0.3316, 0.4978, 0.0137], ["N", 0.496, 0.8322, 0.0128], ["N", 0.4951, 0.3303, 0.0131], ["N", 0.6659, 0.6668, 0.0141], ["N", 0.8337, 0.9993, 0.0131], ["N", 0.6646, 0.164, 0.0149], ["N", 0.8343, 0.5013, 0.0127], ["N", 0.9987, 0.8308, 0.013], ["N", 0.999, 0.3321, 0.014], ["Ga", 0.1671, 0.6671, 0.0546], ["Ga", 0.3321, 0.9989, 0.0548], ["Ga", 0.1653, 0.1658, 0.0547], ["Ga", 0.3322, 0.4999, 0.0549], ["Ga", 0.499, 0.8326, 0.0545], ["Ga", 0.496, 0.3327, 0.0559], ["Ga", 0.667, 0.6672, 0.0552], ["Ga", 0.8343, 0.9996, 0.0547], ["Ga", 0.6664, 0.1634, 0.0565], ["Ga", 0.8371, 0.5036, 0.0557], ["Ga", 0.0008, 0.8341, 0.0545], ["Ga", 0.0006, 0.3336, 0.055], ["N", 0.0, 0.5, 0.0689], ["N", 0.1667, 0.8333, 0.0689], ["N", 0.0, 0.0, 0.0689], ["N", 0.1667, 0.3333, 0.0689], ["N", 0.3333, 0.6667, 0.0689], ["N", 0.3333, 0.1667, 0.0689], ["N", 0.5, 0.5, 0.0689], ["N", 0.6667, 0.8333, 0.0689], ["N", 0.5, 0.0, 0.0689], ["N", 0.6667, 0.3333, 0.0689], ["N", 0.8333, 0.6667, 0.0689], ["N", 0.8333, 0.1667, 0.0689], ["Ga", 0.0, 0.5, 0.1105], ["Ga", 0.1667, 0.8333, 0.1105], ["Ga", 0.0, 0.0, 0.1105], ["Ga", 0.1667, 0.3333, 0.1105], ["Ga", 0.3333, 0.6667, 0.1105], ["Ga", 0.3333, 0.1667, 0.1105], ["Ga", 0.5, 0.5, 0.1105], ["Ga", 0.6667, 0.8333, 0.1105], ["Ga", 0.5, 0.0, 0.1105], ["Ga", 0.6667, 0.3333, 0.1105], ["Ga", 0.8333, 0.6667, 0.1105], ["Ga", 0.8333, 0.1667, 0.1105], ["N", 0.1667, 0.6667, 0.1242], ["N", 0.3333, 1.0, 0.1242], ["N", 0.1667, 0.1667, 0.1242], ["N", 0.3333, 0.5, 0.1242], ["N", 0.5, 0.8333, 0.1242], ["N", 0.5, 0.3333, 0.1242], ["N", 0.6667, 0.6667, 0.1242], ["N", 0.8333, 1.0, 0.1242], ["N", 0.6667, 0.1667, 0.1242], ["N", 0.8333, 0.5, 0.1242], ["N", 0.0, 0.8333, 0.1242], ["N", 1.0, 0.3333, 0.1242], ["Ga", 0.1667, 0.6667, 0.1658], ["Ga", 0.3333, 1.0, 0.1658], ["Ga", 0.1667, 0.1667, 0.1658], ["Ga", 0.3333, 0.5, 0.1658], ["Ga", 0.5, 0.8333, 0.1658], ["Ga", 0.5, 0.3333, 0.1658], ["Ga", 0.6667, 0.6667, 0.1658], ["Ga", 0.8333, 1.0, 0.1658], ["Ga", 0.6667, 0.1667, 0.1658], ["Ga", 0.8333, 0.5, 0.1658], ["Ga", 0.0, 0.8333, 0.1658], ["Ga", 1.0, 0.3333, 0.1658], ["N", 0.0, 0.5, 0.1794], ["N", 0.1667, 0.8333, 0.1794], ["N", 0.0, 0.0, 0.1794], ["N", 0.1667, 0.3333, 0.1794], ["N", 0.3333, 0.6667, 0.1794], ["N", 0.3333, 0.1667, 0.1794], ["N", 0.5, 0.5, 0.1794], ["N", 0.6667, 0.8333, 0.1794], ["N", 0.5, 0.0, 0.1794], ["N", 0.6667, 0.3333, 0.1794], ["N", 0.8333, 0.6667, 0.1794], ["N", 0.8333, 0.1667, 0.1794], ["Ga", 0.0, 0.5, 0.2211], ["Ga", 0.1667, 0.8333, 0.2211], ["Ga", 0.0, 0.0, 0.2211], ["Ga", 0.1667, 0.3333, 0.2211], ["Ga", 0.3333, 0.6667, 0.2211], ["Ga", 0.3333, 0.1667, 0.2211], ["Ga", 0.5, 0.5, 0.2211], ["Ga", 0.6667, 0.8333, 0.2211], ["Ga", 0.5, 0.0, 0.2211], ["Ga", 0.6667, 0.3333, 0.2211], ["Ga", 0.8333, 0.6667, 0.2211], ["Ga", 0.8333, 0.1667, 0.2211], ["N", 0.1667, 0.6667, 0.2347], ["N", 0.3333, 1.0, 0.2347], ["N", 0.1667, 0.1667, 0.2347], ["N", 0.3333, 0.5, 0.2347], ["N", 0.5, 0.8333, 0.2347], ["N", 0.5, 0.3333, 0.2347], ["N", 0.6667, 0.6667, 0.2347], ["N", 0.8333, 1.0, 0.2347], ["N", 0.6667, 0.1667, 0.2347], ["N", 0.8333, 0.5, 0.2347], ["N", 0.0, 0.8333, 0.2347], ["N", 1.0, 0.3333, 0.2347], ["H", 0.3333, 1.0, 0.2564], ["H", 0.1667, 0.1667, 0.2564], ["H", 0.3333, 0.5, 0.2564], ["H", 0.5, 0.8333, 0.2564], ["H", 0.6667, 0.6667, 0.2564], ["H", 0.6667, 0.1667, 0.2564], ["H", 0.8333, 0.5, 0.2564], ["H", 0.0, 0.8333, 0.2564], ["H", 1.0, 0.3333, 0.2564], ["Sr", 0.1873, 0.6857, 0.7393], ["O", 0.7916, 0.4832, 0.6955], ["O", 0.1659, 0.1449, 0.8108], ["O", 0.1705, 0.3303, 0.6376], ["O", 0.8824, 0.3421, 0.9057], ["Sr", 0.4655, 0.3473, 0.7371], ["Zr", 0.7573, 0.2199, 0.8403], ["N", 0.3231, 0.8315, 0.9107], ["O", 0.9199, 0.1785, 0.8494], ["O", 0.528, 0.517, 0.8619], ["O", 0.5848, 0.0542, 0.8312], ["O", 0.5968, 0.6023, 0.6859], ["Zr", 0.479, 0.3208, 0.8856], ["O", 0.3086, 0.1416, 0.9604], ["O", 0.3744, 0.9932, 0.6919], ["Zr", 0.1651, 0.1574, 0.9333], ["Zr", 0.4348, 0.6352, 0.7091], ["O", 0.1813, 0.5285, 0.797], ["O", 0.8169, 0.6126, 0.8521], ["O", 0.7899, 0.2598, 0.7993], ["O", 0.3748, 0.191, 0.855], ["O", 0.5586, 0.8182, 0.6812], ["Zr", 0.6602, 0.6914, 0.9374], ["Zr", 0.0466, 0.3432, 0.874], ["N", 0.8146, 0.7853, 0.9061], ["Zr", 0.3068, 0.3179, 0.6638], ["O", 0.7752, 0.6427, 0.6391], ["O", 0.2897, 0.8638, 0.7839], ["O", 0.7151, 0.6369, 0.795], ["O", 0.3086, 0.1649, 0.6352], ["O", 0.3093, 0.4159, 0.7026], ["Sr", 0.3931, 0.9654, 0.8634], ["Zr", 0.1837, 0.9937, 0.789], ["Zr", 0.3573, 0.8063, 0.6629], ["O", 0.2961, 0.7035, 0.8484], ["Zr", 0.3452, 0.9932, 0.9339], ["O", 0.1614, 0.817, 0.9586], ["Zr", 0.91, 0.7309, 0.8124], ["O", 0.4046, 0.6829, 0.7484], ["O", 0.6253, 0.2546, 0.7462], ["Sr", 0.1104, 0.0526, 0.8599], ["N", 0.5352, 0.0044, 0.6407], ["Sr", 0.0666, 0.253, 0.727], ["N", 0.1597, 0.3157, 0.9594], ["O", 0.5992, 0.6097, 0.7402], ["Sr", 0.8796, 0.0259, 0.8015], ["O", 0.5006, 0.0406, 0.962], ["O", 0.6744, 0.3254, 0.8598], ["Sr", 0.5569, 0.0259, 0.7783], ["Sr", 0.8452, 0.6777, 0.7425], ["Sr", 0.5783, 0.412, 0.8196], ["N", 0.6242, 0.2976, 0.6377], ["Zr", 0.9721, 0.4151, 0.782], ["O", 0.2747, 0.0945, 0.7499], ["Zr", 0.3365, 0.4791, 0.936], ["O", 0.6642, 0.8318, 0.9614], ["N", 0.988, 0.881, 0.7794], ["O", 0.8239, 0.6783, 0.9599], ["O", 0.2266, 0.4114, 0.8505], ["Sr", 0.9979, 0.7038, 0.6657], ["O", 0.4018, 0.6882, 0.6341], ["Zr", 0.7119, 0.0309, 0.6618], ["Zr", 0.7245, 0.7305, 0.8661], ["Zr", 0.9797, 0.8121, 0.9303], ["O", 0.8213, 0.1845, 0.9622], ["Zr", 0.5844, 0.6857, 0.65], ["O", 0.1891, 0.5014, 0.9074], ["Zr", 0.1797, 0.6661, 0.9298], ["N", 0.226, 0.8553, 0.6413], ["O", 0.3057, 0.6335, 0.96], ["O", 0.152, 0.9842, 0.9112], ["Zr", 0.7786, 0.3174, 0.7186], ["O", 0.165, 0.1322, 0.6918], ["N", 0.478, 0.4716, 0.6386], ["O", 0.99, 0.5305, 0.6356], ["O", 0.471, 0.2858, 0.6839], ["N", 0.2708, 0.6549, 0.6934], ["O", 0.7247, 0.8773, 0.6338], ["O", 0.0005, 0.6546, 0.91], ["Zr", 0.4451, 0.1217, 0.655], ["O", 0.4896, 0.6354, 0.9105], ["Zr", 0.2209, 0.3577, 0.8059], ["O", 0.0296, 0.201, 0.9077], ["Zr", 0.5467, 0.6628, 0.7755], ["O", 0.068, 0.8138, 0.7147], ["N", 0.9862, 0.6061, 0.7956], ["Zr", 0.1891, 0.7082, 0.8131], ["O", 0.8536, 0.1693, 0.6352], ["O", 0.0046, 0.4873, 0.9595], ["N", 0.9671, 0.4252, 0.7394], ["O", 0.5713, 0.7728, 0.8579], ["Sr", 0.0103, 0.376, 0.6635], ["Zr", 0.6481, 0.453, 0.6631], ["O", 0.048, 0.268, 0.7783], ["Zr", 0.3952, 0.6114, 0.8691], ["N", 0.4077, 0.4456, 0.7892], ["Zr", 0.9833, 0.3101, 0.9394], ["O", 0.8733, 0.8701, 0.8404], ["O", 0.9563, 0.439, 0.8546], ["N", 0.3271, 0.321, 0.9115], ["O", 0.4739, 0.1467, 0.9071], ["N", 0.8053, 0.1726, 0.6956], ["O", 0.0075, 0.9814, 0.9587], ["Sr", 0.669, 0.2656, 0.9381], ["O", 0.1365, 0.8636, 0.8284], ["Zr", 0.8437, 0.4972, 0.8828], ["Zr", 0.2191, 0.0084, 0.7111], ["O", 0.6768, 0.4501, 0.9082], ["O", 0.6491, 0.8704, 0.7824], ["O", 0.5061, 0.5149, 0.9614]]}, "definitions": "The barrier for holes is the channel's valence edge less the insulator's, and that for electrons is the insulator's conduction edge less the channel's. By our own rule, the glass's valence edge passes over one filled level for every 20 anions, which in oxides usually puts it 0.2 to 0.7 eV under the highest, and with nitrogen can put it further. Its conduction edge passes over up to as many empty levels that are spread over fewer than ten atoms.", "notes_on_the_results": {"known_limit": "Against 12 measured cases on GaN and SiC, ten of this method's conduction edges were within about 0.8 eV, as often high as low. MgO's was about 3 eV too low, and that of an oxide of Al and Ti 1.5 eV too high. So a change in the barrier for electrons between insulators was no better than predicting none. "}, "run_times": ["r²SCAN and HSE06 on the channel's crystal (4 atoms): 11 s on 16 vCPUs (Intel Xeon).", "melt, quench and vibrations of the glass with PET-MAD, 6 runs (102 atoms): 1,899 to 3,246 s each on 4 vCPUs (AMD EPYC).", "r²SCAN relaxation of the glass in the DFT code, 6 runs (102 atoms): 180 to 456 s each on 16 vCPUs (AMD EPYC, Intel Xeon).", "levels of the glass in the DFT code, once with HSE06 and twice with dielectric-dependent PBE0, 6 runs (102 atoms): 220 to 467 s each on 16 vCPUs (AMD EPYC, Intel Xeon).", "melt and quench of the insulator on the channel with PET-MAD, 10 runs (278 atoms): 698 to 2,138 s each on 16 vCPUs (AMD EPYC, Intel Xeon).", "r²SCAN relaxation of the stack in the DFT code, 10 runs (368 atoms): 412 to 1,129 s each on 16 vCPUs (AMD EPYC, Intel Xeon)."]}